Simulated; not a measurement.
{"formula": "C6H3N5O6", "space_group": "Pca2_1", "property": "orbital make-up of the electronic states", "method": {"name": "r²SCAN+rVV10, with Löwdin's projections of the states", "program": "our DFT code", "known_error": "In our tests on 61 crystals, our DFT code and VASP agreed within 0.05 eV on a centre and 1 point on a share nine times in ten, but another choice of orbitals often changes a share by 10 to 60% of itself, and typically moves a centre by 0.1 eV, or by 0.3 for an early metal's d and 0.7 for a metal's p."}, "notes": ["Our DFT code projects the states on free atoms' orbitals, made orthogonal by Löwdin's method, and our own script averages over energy, so counts and shares are approximate.", "A shell's centre is the mean energy of the middle 80% of its filled states, over all its element's atoms, and its marks are the means around their 10% and 90% points. Its count includes its share of the bonds, so a formally empty shell has one too.", "Energies are from the valence-band top, and states are counted down to −12 eV. A shell may have gaps between its marks, so its centre is a mean and needn't be a level. Weight in a distant band can pull a mark far out, and the centre too.", "The shares of the highest filled and the lowest empty state are means over any states that are degenerate with them. Those within 0.3 eV can differ, since a flatter band nearby can outweigh that state.", "The rest of the states lies in shells that aren't named, such as most elements' outer s, or in no orbital, as between the atoms."], "caution": "Some of these results are doubtful; see the notes after them.", "structure": {"cell": {"a": 13.161, "b": 6.971, "c": 9.234}, "sites": [["C", "4a", 0.0135, 0.1413, 0], ["C", "4a", 0.0616, 0.0079, 0.0858], ["C", "4a", 0.0771, 0.4877, 0.947], ["C", "4a", 0.1508, 0.0923, 0.137], ["C", "4a", 0.1672, 0.5713, 0.9908], ["C", "4a", 0.2182, 0.4334, 0.07], ["H", "4a", 0.0326, 0.8693, 0.1168], ["H", "4a", 0.0585, 0.8588, 0.4448], ["H", "4a", 0.1964, 0.7093, 0.9579], ["O", "4a", 0.0028, 0.737, 0.8353], ["O", "4a", 0.066, 0.5478, 0.3153], ["O", "4a", 0.1335, 0.2757, 0.6075], ["O", "4a", 0.1363, 0.589, 0.6186], ["O", "4a", 0.2025, 0.8683, 0.2962], ["O", "4a", 0.2414, 0.162, 0.8201], ["N", "4a", 0, 0.5637, 0.8603], ["N", "4a", 0.0729, 0.3017, 0.9988], ["N", "4a", 0.1578, 0.2721, 0.0795], ["N", "4a", 0.1777, 0.4317, 0.6024], ["N", "4a", 0.2088, 0.0376, 0.2573]], "relaxed_in": "r²SCAN+rVV10", "starting_structure": "a measured one from the Crystallography Open Database"}, "values": {"filled_shells": {"C 2p": {"electrons_per_atom": 2.5, "centre_eV": -5.46, "lower_mark_eV": -10.1, "upper_mark_eV": -0.8}, "H 1s": {"electrons_per_atom": 0.7, "centre_eV": -6.94, "lower_mark_eV": -11.3, "upper_mark_eV": -5.4}, "O 2p": {"electrons_per_atom": 4.4, "centre_eV": -3.55, "lower_mark_eV": -8.5, "upper_mark_eV": -1.3}, "N 2p": {"electrons_per_atom": 2.3, "centre_eV": -7.85, "lower_mark_eV": -11.0, "upper_mark_eV": -3.4}}, "shares_within_0.3_eV_of_the_valence_band_top_percent": {"C 2p": 67, "O 2p": 28, "N 2p": 4, "the rest": 2}, "shares_within_0.3_eV_of_the_conduction_band_bottom_percent": {"O 2p": 48, "N 2p": 35, "C 2p": 15, "the rest": 3}, "shares_of_the_highest_filled_state_percent": {"C 2p": 65, "O 2p": 29, "N 2p": 4, "the rest": 2}, "shares_of_the_lowest_empty_state_percent": {"O 2p": 46, "N 2p": 34, "C 2p": 16, "the rest": 3}}, "ground_state": {"method": "r²SCAN+rVV10", "program": "our DFT code", "energy_above_hull_meV_per_atom": 751, "magnetic_order": "none"}, "notes_on_the_results": {"notes": ["What a shell has below the lowest energy that is counted, as in the 2s bands of N, O and F, is left out, so its count can be short. That limit may run through a band here, so the marks and centres of C 2p, H 1s and N 2p may depend on it.", "The remaining notes are on the crystal's structure and ground state.", "In our tests on crystals of molecules, so narrow a gap in r²SCAN+rVV10 was typically 25 to 40% narrower than HSE06's, which may itself be too narrow."]}, "run_times": {"this_property": ["Our DFT code, r²SCAN+rVV10 single point with density of states (80 atoms, 36 k-points, 240-point k-mesh for the density of states): 9.5 min on 16 vCPUs (Intel Xeon)."]}}